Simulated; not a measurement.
{"series": "A molecule parts over two of the surface's atoms (the etchant: HF; the surface: fluorinated rutile SnO₂(110), with 4.7 terminal F and 4.7 bridging F per nm²; the site: 1; the cation's halogens: F; the atoms to which its halves are drawn: Sn and O)", "what_changes": "the proton's relay", "about": "These values are gathered from the members' own records, and the series may have further members that aren't given here. A pair of members is compared in the methods that have both. The methods disagree on it if two put it in opposite orders, each by more than any stated margin, and it's otherwise too close to tell if one is within that margin. Signs are counted likewise. A percentage is null where the mean size is within the margin. Agreement between methods doesn't show that they're right.", "quantities": [{"quantity": "the adsorption energy, in eV", "methods_and_checks": ["Plane-wave PAW DFT on slabs in VASP 6.6.1, with no zero-point terms. A learned potential proposed the structures, r²SCAN+rVV10 converged them, and any other method is a single point on those. This sort of step hasn't been checked against measurements. Where 17 saddles from the same search were set against experiments, mostly for small molecules on silicon and metals, r²SCAN+rVV10's energy from the gas was off by 0.38 eV on average (70% of their mean size), and too low in 16. These checks, and any counts of repeated searches, are from calculations in our DFT code, another code. The quickest 26 of 28 steps that were searched afresh in both codes had the same sort of outcome, though in one a search found only a part of the path. Their r²SCAN+rVV10 barriers and other energies differed by a mean 0.018 eV (under 2%), and by at most 0.05 eV but for two reaction energies (0.13 and 0.28 eV), whose searches probably found different products. The other 2 weren't compared. RPBE has no dispersion term, so can put a state that dispersion binds, as it does a large adsorbed molecule, far too high. The methods' agreement is therefore also counted without it."], "members": [{"member": "HF", "note": "Its own record lists a doubt. Its path starts after some of the surface's atoms have changed their bonds, whose barrier wasn't calculated.", "r²SCAN+rVV10": -0.99, "HSE06-D3(BJ)": -0.77, "rev-vdW-DF2": -0.76, "RPBE": -0.1}, {"member": "none", "note": "Its own record lists a doubt.", "r²SCAN+rVV10": -0.49, "HSE06-D3(BJ)": -0.38, "rev-vdW-DF2": -0.34, "RPBE": 0.01}], "agreement": {"margin": 0.03, "all methods but RPBE": {"on_each_member's_sign": {"agree": 2, "disagree": 0}, "on_each_pair's_order": {"agree": 1, "disagree": 0}}, "all methods": {"on_each_member's_sign": {"agree": 1, "disagree": 0, "too_close_to_tell": 1}, "on_each_pair's_order": {"agree": 1, "disagree": 0}}, "HSE06-D3(BJ) against r²SCAN+rVV10": {"on_each_member's_sign": {"agree": 2, "disagree": 0}, "on_each_pair's_order": {"agree": 1, "disagree": 0}, "mean_difference": 0.165, "mean_absolute_difference_as_percent_of_the_mean_size": 22.3, "mean_absolute_difference_in_changes_between_members_as_percent_of_their_mean_size": 22.0}, "rev-vdW-DF2 against r²SCAN+rVV10": {"on_each_member's_sign": {"agree": 2, "disagree": 0}, "on_each_pair's_order": {"agree": 1, "disagree": 0}, "mean_difference": 0.19, "mean_absolute_difference_as_percent_of_the_mean_size": 25.7, "mean_absolute_difference_in_changes_between_members_as_percent_of_their_mean_size": 16.0}, "RPBE against r²SCAN+rVV10": {"on_each_member's_sign": {"agree": 1, "disagree": 0, "too_close_to_tell": 1}, "on_each_pair's_order": {"agree": 1, "disagree": 0}, "mean_difference": 0.695, "mean_absolute_difference_as_percent_of_the_mean_size": 93.9, "mean_absolute_difference_in_changes_between_members_as_percent_of_their_mean_size": 78.0}}}]}